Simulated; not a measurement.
{"formula": "In2Ge2O7", "space_group": "Fd-3m", "property": "point defect", "of": {"defect": "Cl on O's site", "site": ["O", "48f", 0.4214, 0.125, 0.125]}, "method": {"name": "HSE06 supercell at one k-point, with the atoms held where r²SCAN left them after a search in PBEsol, and corrected for its size", "program": "VASP 6.6.1, with our DFT code for the band gap and the permittivities, and pydefect 0.10.1 for the correction", "known_error": "Twenty donors' levels were 0.13 eV from measured ones on average, but the eight deeper than 0.1 eV were 0.3 off and the worst 1.2."}, "notes": ["Only the nearest neighbours are listed, so longer bonds may be left out.", "The remaining notes are on the crystal's structure and ground state.", "The gap of an oxide of Zn, Cd, In or tetravalent Sn in r²SCAN is often half the real one."], "caution": "Some of these results are doubtful; see the notes after them.", "structure": {"origin_choice": 2, "cell": {"a": 9.738}, "sites": [["In", "16c", 0, 0, 0], ["Ge", "16d", 0.5, 0.5, 0.5], ["O", "8a", 0.125, 0.125, 0.125], ["O", "48f", 0.4214, 0.125, 0.125]], "relaxed_in": "r²SCAN", "starting_structure": "a calculated one from the Materials Project"}, "values": {"host_band_gap_eV": 3.09, "stable_charges": [1, 0], "further_charges_may_be_stable": true, "transition_levels": [{"charges": "+1/0", "above_valence_band_eV": 3.09, "below_conduction_band_eV": 0.0, "kind": "shallow donor"}]}, "ground_state": {"method": "r²SCAN", "program": "our DFT code", "energy_above_hull_meV_per_atom": 0, "magnetic_order": "none"}, "notes_on_the_results": {"notes": ["Charges from +1 to −1 were calculated, in a supercell of 88 atoms whose images lie 9.7 Å apart. There, at one mean-value k-point, away from Γ, VASP relaxed ten defect structures with PBEsol, and then, with r²SCAN, the best at each charge that the defect held. A relaxation stops, often at its first step in the second functional, once it is predicted to gain under 4 meV more in the first or 8 meV in the second, and that gain is counted. One that runs out of steps may have up to 50 meV left. The size correction (after Kumagai and Oba) uses a static permittivity of 19.8. Of two sites it is on the one that is lowest at a charge of +1, by 1.63 eV in PBEsol. Its other charges were started only there, and on another site its levels may differ.", "VASP then ran HSE06 on two of the defect's structures and on the perfect cell, with the atoms held. Those are the states that were stable in r²SCAN or might become so, and the hybrid hasn't tested any other charge. The valence-band top is the perfect cell's highest level, moved by r²SCAN's step from its k-point to the true top, and the gap of 3.1 eV is HSE06's by our DFT code.", "As the Fermi level rises through the gap, the defect's charge goes from +1 to 0. (+1/0) is shallow: no deeper state of its electron was found, and a hydrogen-like model with a calculated band mass of 0.23 free-electron masses binds it by under 0.01 eV. No negative state was found to be stable in the gap.", "Counting from the valence-band top, the study from r²SCAN's energies, in the same gap, has (+1/0) shallow, under 0.01 eV from the conduction-band bottom by a hydrogen-like model.", "At a charge of +1, it has 2 Ge at 2.24 Å, 2 In at 2.59 Å and 4 O at 2.60 Å, where O had 2 Ge at 1.88 Å, 2 In at 2.40 Å and 4 O at 2.52 Å.", "In HSE06 some of the charge is in a band at a charge of 0, so that state is left out.", "At a charge of −1 the extra electrons spread widely from each of the search's usual starting structures that settled in PBEsol, whose conduction band lies too low. So three distorted starting structures were relaxed again at a k-point where that band lies 1.35 eV higher. None gave a settled structure with those electrons localised in the gap. A DX centre isn't ruled out.", "These further numbers aren't settled. A state at a charge of 0 isn't counted, since some of the charge is in a band. If it is counted, then by HSE06's own states, at +1 and 0, (+1/0) lies 0.84 eV inside the conduction band. The energy of so spread an electron depends on the cell. At its one k-point, the perfect crystal's lowest empty level lies 0.97 eV above the conduction-band bottom, and the electron gains up to 0.14 eV by exchange with itself.", "A shallow level's depth isn't the hybrid's own, since the model takes its mass and permittivity from the study in r²SCAN. HSE06 often makes so wide a gap too narrow, by a few tenths of an eV or, in the widest, by over 2 eV, so levels may lie further from one edge or both than is given, and one just inside the true gap may be missed."]}, "run_times": {"this_property": ["Our DFT code, r²SCAN single point (22 atoms, 4×4×4 k-mesh): 5 s on 4 vCPUs (AMD EPYC 9R45).", "Our DFT code, HSE06 single point with band energies (22 atoms, 4×4×4 k-mesh, bands at 1 k-point): 37 s on 16 vCPUs (AMD EPYC).", "Our DFT code, r²SCAN single point with band energies (22 atoms, 5×5×5 k-mesh, bands at 4 k-points): 7 s on 4 vCPUs (AMD EPYC 9R45).", "Our DFT code, r²SCAN DFPT Γ-point phonons, permittivity and Born charges with their ground state (22 atoms, 4×4×4 k-mesh, further k-points of its own for the field's response): 2.2 min on 4 vCPUs (Intel Xeon).", "pydefect, finite-size charge corrections, 10 runs: 2 to 3 s each on 4 vCPUs (AMD EPYC), summing to 24 s.", "Its runs, timed or not, include those on the perfect crystal, and the semilocal search for the defect's structures."]}}